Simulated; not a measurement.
{"formula": "Ag2BiO3", "space_group": "Pnn2", "property": "band gap under pressure", "method": {"name": "r²SCAN, from cells of slightly less and more volume with the shape and atoms relaxed, at 0 K", "program": "dft", "known_error": "In our tests of r²SCAN on nine mostly stiff crystals without moments, the gap's dE/d ln V was on average 1.0 eV from the measured one and its dE/dP 7 meV per GPa, though a soft crystal's error per GPa can be many times that."}, "notes": ["The slopes leave out spin–orbit coupling, which can change them.", "The remaining notes are on the crystal's structure and ground state.", "r²SCAN puts Cu's and Ag's filled d levels too high, so such a compound's gap is typically 0.8 to 1.5 eV too narrow, and can close."], "caution": "Some of these results are doubtful; see the notes after them.", "structure": {"cell": {"a": 6.041, "b": 6.302, "c": 9.594}, "sites": [["Ag", "4c", 0.0278, 0.2466, 0], ["Ag", "4c", 0.2467, 0.4989, 0.257], ["Bi", "2a", 0, 0, 0.3555], ["Bi", "2b", 0, 0.5, 0.646], ["O", "4c", 0.1086, 0.7862, 0.5076], ["O", "4c", 0.1738, 0.8156, 0.1969], ["O", "4c", 0.197, 0.6786, 0.8187]], "relaxed_in": "r²SCAN", "starting_structure": "a measured one from the Crystallography Open Database"}, "values": {"gap_slope_with_pressure_meV_per_GPa": null, "gap_slope_with_log_volume_eV": null, "least_direct_gap_slope_with_log_volume_eV": null, "hydrostatic_bulk_modulus_GPa": 105}, "ground_state": {"method": "r²SCAN", "program": "dft", "energy_above_hull_meV_per_atom": 0, "band_gap_eV": 0.97, "band_gap_with_spin_orbit_eV": 0.93, "magnetic_order": "none"}, "notes_on_the_results": {"notes": ["With 2% less and more volume (steps of 0.02 in ln V), and the shape and atoms relaxed, the pressure changes by +2.16 and −2.04 GPa, which is a bulk modulus of 105 GPa. Each 1% of volume changes a by 0.35%, b by 0.05% and c by 0.61%.", "The r²SCAN gap changes by +70 meV when squeezed and by −48 meV when stretched. Those make no single slope. The squeezed side alone gives a dE/d ln V of −3.48 eV and the stretched side −2.42, and neither counts as a result.", "The least direct gap changes by +70 meV when squeezed and by −48 meV when stretched. Those make no single slope. The squeezed side alone gives a dE/d ln V of −3.48 eV and the stretched side −2.42, and neither counts as a result.", "The remaining notes are on the crystal's structure and ground state.", "The crystal's relaxation began in space group Pc with 24 atoms in the primitive cell, and ended within 0.03 Å of the higher symmetry of space group Pnn2."]}, "run_times": {"this_property": ["r²SCAN relaxation in a fixed cell, 9 runs (24 atoms, 96 k-points): from 19 s (1 step) to 1.8 min (8 steps) on 16 vCPUs (AMD EPYC), summing to 10 min.", "r²SCAN single point with band energies, 3 runs (24 atoms, 24 k-points, bands at 45 k-points): 19 s each on 16 vCPUs (AMD EPYC), summing to 57 s.", "Together these used 2.9 vCPU-hours."]}}